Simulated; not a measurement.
{"formula": "ScRu2RhC", "space_group": "P4/mmm", "property": "relaxed structure and formation energy", "method": {"name": "r²SCAN", "program": "dft", "known_error": "On alloys and other crystals with few anions or none in our tests, it missed measured formation enthalpies by 0.05 eV per atom and volumes by 1.5% on average. Its competing phases and elements may have used any of our builds. Put on one zero, their energies agreed within 0.13 meV per atom in nine of ten, but about one magnetic run in fifty ended in another state."}, "notes": ["A learned potential took the relaxation's first steps, and DFT finished it. No distortion of lower symmetry was looked for, except any that an order of spins or orbitals brings, so the crystal may be unstable against one.", "The hull is built from a list of measured and predicted phases of these elements, in the same method. Most of those were relaxed by a learned potential and then loosely by DFT, which in a few left the potential's cell as it was.", "In our tests the cohesive energies of 22 transition metals missed by 0.4 eV per atom on average, and a compound carries its elements' errors in proportion.", "The states at the Fermi level are averaged over about 0.1 eV.", "Our list of phases has no other structure of this formula, so none was compared."], "structure": {"cell": {"a": 4.067, "c": 4.034}, "sites": [["Sc", "1a", 0, 0, 0], ["Ru", "2e", 0, 0.5, 0.5], ["Rh", "1c", 0.5, 0.5, 0], ["C", "1d", 0.5, 0.5, 0.5]], "relaxed_in": "r²SCAN", "before_relaxation": {"source": "a calculated one from the Alexandria database", "space_group": "P4/mmm", "cell": {"a": 4.098, "c": 4.069}, "sites": [["Sc", "1a", 0, 0, 0], ["Ru", "2e", 0, 0.5, 0.5], ["Rh", "1c", 0.5, 0.5, 0], ["C", "1d", 0.5, 0.5, 0.5]]}}, "values": {"formation_energy_eV_per_atom": -0.395, "energy_above_hull_meV_per_atom": 35, "cohesive_energy_eV_per_atom": 6.33, "band_gap_eV": 0.0, "states_at_fermi_level_per_eV_per_atom": 0.37, "unenhanced_sommerfeld_coefficient_mJ_per_K2_per_mol_of_atoms": 0.88, "density_g_per_cm3": 9.01, "volume_Å3_per_atom": 13.34, "magnetic_order": "none", "dimensions_of_bonding": 3, "is_polar": false, "nearest_neighbours_Å": {"Rh–C": 2.02, "Ru–C": 2.03, "Sc–Ru": 2.86}, "neighbours": {"Sc": "8 Ru at 2.86 Å and 4 Rh at 2.88 Å [cuboctahedron]", "Ru": "2 C at 2.03 Å (180° apart), 4 Sc at 2.86 Å, 4 Rh at 2.86 Å and 4 Ru at 2.88 Å", "Rh": "2 C at 2.02 Å (180° apart), 8 Ru at 2.86 Å and 4 Sc at 2.88 Å", "C": "2 Rh at 2.02 Å and 4 Ru at 2.03 Å [CRh₂Ru₄ octahedron]"}, "lowest_mixture_of_other_formulas": [{"formula": "ScRh", "space_group": "Pm-3m", "share_of_atoms": 0.4, "formation_energy_eV_per_atom": -1.075, "structure_is_from": "the Materials Project"}, {"formula": "Ru", "share_of_atoms": 0.4}, {"formula": "C", "share_of_atoms": 0.2}], "energy_above_that_mixture_meV_per_atom": 35}, "notes_on_the_results": {"notes": ["The formation energy is relative to hcp Sc (ferromagnetic in r²SCAN, unlike the real metal; the moments lower that metal by about 40 meV per Sc atom), hcp Ru, fcc Rh and graphite.", "No lower state came from starting with parallel or opposed spins. The first, coarse run had moments, which died in the relaxation."]}, "run_times": {"relaxation_and_ground_state": ["The learned potential PET-MAD, first guess at the structure, which DFT may not use (5 atoms): 15 s on 4 vCPUs (AMD EPYC).", "r²SCAN single point, 11 runs: from 5 s (5 atoms, 432 k-points, light settings) to 14 s (10 atoms, 216 k-points, spin-polarised, light settings) on 4 vCPUs (AMD EPYC), summing to 94 s.", "r²SCAN relaxation, 2 runs (5 atoms, 588 k-points, spin-polarised, 5 steps): 15 to 16 s each on 4 vCPUs (AMD EPYC).", "r²SCAN single point with band energies (5 atoms, 640 k-points, bands at 298 k-points): 11 s on 4 vCPUs (AMD EPYC).", "Together these used 10 vCPU-minutes."]}}